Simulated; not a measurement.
{"formula": "BaCoIrP2", "space_group": "I-4m2", "property": "optical response and colour of a metal", "method": {"name": "r²SCAN", "program": "dft", "known_error": "In our tests on 21 metals, its reflectance near 633 nm missed the measured one by 4 percentage points in the median, but by 19 to 28 in copper, TiN and AuAl₂, and in an earlier test by 38 in VN."}, "notes": ["The spectrum is that of independent particles, without local fields or spin–orbit coupling. The free electrons' damping isn't calculated, but taken as 0.1 eV. The transitions between bands are smeared by 0.1 eV, and their lifetimes, which would smooth peaks and dips, are left out.", "A reflectance is a flat surface's at normal incidence, and the colour is that of its mirror reflection in daylight. They and ε are means over polarisations. The film is free-standing and has that mean ε, and the sunlight is AM1.5G. The sphere is far smaller than the wavelength, and a value for a range is a mean over photon energy. The dip is the lowest clear local minimum from 390 to 750 nm, and its place is only rough.", "The lowest plasmon is taken as the first energy at which ε₁ rises through zero with an ε₂ under 2, or under 5 if that zero is sharp. The strongest peak of energy loss can lie far higher. Over 8 eV ε₁ often grazes zero, so the plasmon can be many eV wide, and another zero could have counted. Its energy hasn't been tested against measurement.", "The remaining notes are on the crystal's structure and ground state.", "r²SCAN puts the magnetic metals Cr, Fe and Co too low in energy beside many of their compounds, so one that has been made can seem unstable, most of all where that element is among its competing phases."], "values": {"unscreened_plasma_energy_of_free_electrons_eV": 4.07, "least_unscreened_plasma_energy_over_polarisations_eV": 3.71, "polarisation_of_plasmon_and_onset": "across c", "lowest_plasmon_eV": 13.47, "interband_onset_eV": null, "reflectance_percent": {"450 nm": 37, "550 nm": 34, "633 nm": 45, "650 nm": 46}, "permittivity_at_633_nm": {"ε1": -0.08, "ε2": 12}, "dip_in_reflectance": {"wavelength_nm": 490, "reflectance_percent": 33}, "interband_ε2": {"0.5 eV": 18, "0.75 eV": 14, "1 eV": 17, "1.25 eV": 20, "1.5 eV": 18, "2 eV": 11, "3 eV": 11, "5 eV": 6.3}, "plasmonic_quality_−ε1/ε2_at_633_nm": 0.01, "colour_CIELAB": {"L*": 67, "a*": 10, "b*": 0, "C*": 10}, "sunlight_absorbed_by_an_opaque_piece_percent": 52, "daylight_through_a_10_nm_film_percent": 42, "width_of_hyperbolic_range_eV": 0.0, "absorption_of_a_small_sphere_in_water_um2_per_um3": {"400 to 700 nm": 18, "700 to 1350 nm": 8.2}, "mean_interband_ε2_from_800_to_2500_nm": 17}, "structure": {"cell": {"a": 3.828, "c": 12.844}, "sites": [["Ba", "2a", 0, 0, 0], ["Co", "2c", 0, 0.5, 0.25], ["Ir", "2d", 0, 0.5, 0.75], ["P", "4e", 0, 0, 0.348]], "relaxed_in": "r²SCAN", "starting_structure": "a calculated one from the Alexandria database"}, "ground_state": {"method": "r²SCAN", "program": "dft", "energy_above_hull_meV_per_atom": 28, "magnetic_order": "none"}, "notes_on_the_results": {"notes": ["The free electrons' plasma energy is 4.07 eV (4.2 across c and 3.7 along c). The plasmon is given for light polarised across c, where the crystal conducts best. That polarisation's ε₁ first rises through zero at 0.92 eV, but with an ε₂ of 22 that is too damped to count as a plasmon. The lowest zero that is sharp, or has little loss, is the plasmon at 13.47 eV.", "Up to 8 eV, the mean ε₂ of the transitions between bands has local peaks of 20 at 1.3 eV and 11 at 2.8 eV. For light polarised across c, the ε₂ of the transitions between bands is already over 1 at 0.3 eV, the lowest energy that is looked at, so no onset is given. A clear window, in which it stays under 1 just above the plasmon, is looked for only where the plasmon lies under 5 eV.", "At 633 nm, by axis, ε is 0.54 + 15i across c and −1.3 + 5.5i along c. Depending on the polarisation, it reflects 48% across c and 39% along c, a contrast of 10 points by the unrounded values.", "Between 0.5 and 5 eV, a small sphere of it in water absorbs with its most prominent peak at 2.08 eV, where its cross-section for each volume is 22 μm² per μm³ and ε is −0.44 + 4.5i for the polarisation that absorbs most. By 5 eV that cross-section has risen further, to 68. The sphere's plasmon needs ε₁ near −3.5 and a small ε₂.", "From 3.86 eV to 5.35 eV, ε₁ is negative for one polarisation and positive for another, and that is the widest of several such stretches. But to count as hyperbolic it has to be larger in size than ε₂ in both, and no such range is 0.05 eV wide. Within that stretch it comes nearest at 4.24 eV, where ε is −2.9 + 8.4i across c and 7.3 + 7.6i along c."]}, "run_times": {"this_property": ["r²SCAN single point with independent-particle optics (5 atoms, 800 k-points, 400-point k-mesh for the optics, 71 bands, k·p interpolation between the k-points): 49 s on 4 vCPUs (AMD EPYC)."]}}